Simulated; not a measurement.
{"formula": "AcInO2Se", "space_group": "P2_1/m", "property": "spin–orbit splittings at the band edges", "method": {"name": "r²SCAN with spin–orbit coupling", "program": "dft", "known_error": "In our tests on 11 semiconductors with no atom heavier than tellurium, r²SCAN's split-off energies were typically 5% under the measured ones (in Carrier and Wei, arXiv:cond-mat/0403409), while its gaps are usually too narrow, and its spin splittings have had only one test against measurement (Sakano et al., arXiv:1205.3005)."}, "notes": ["The bands, and so the gap, were made self-consistent with spin–orbit coupling, with no atom moved.", "The crystal has an inversion, which with time reversal keeps every level twofold, so no band's spins are split.", "Coordinates of k are in the reciprocal axes of the conventional cell.", "The remaining notes are on the crystal's structure and ground state.", "The gap of an oxide of Zn, Cd, In or tetravalent Sn in r²SCAN is often half the real one."], "structure": {"cell": {"a": 6.812, "b": 4.307, "c": 7.854, "beta": 93.58}, "sites": [["In", "2e", 0.1014, 0.25, 0.1403], ["Ac", "2e", 0.2182, 0.25, 0.6195], ["O", "2e", 0.0112, 0.25, 0.8805], ["O", "2e", 0.9572, 0.25, 0.3742], ["Se", "2e", 0.4527, 0.25, 0.2624]], "relaxed_in": "r²SCAN", "starting_structure": "a calculated one from the Alexandria database"}, "values": {"r²SCAN_gap_without_the_coupling_eV": 1.99, "r²SCAN_gap_with_the_coupling_eV": 1.95, "valence_top_at": "zone-boundary point k = (0.5, 0, 0)", "conduction_bottom_at": "Γ", "valence_spin_splitting_meV": 0, "valence_spin_splitting_coefficient_α_eV_Å": 0, "conduction_spin_splitting_meV": 0, "conduction_spin_splitting_coefficient_α_eV_Å": 0}, "ground_state": {"method": "r²SCAN", "program": "dft", "energy_above_hull_meV_per_atom": 55, "magnetic_order": "none"}, "notes_on_the_results": {"notes": ["Without the coupling, the valence edge at the zone-boundary point k = (0.5, 0, 0) has three levels within 318 meV. With it, the second pair of levels there lies 166 meV lower than the first, and the third 418 meV lower. The closest fit to one threefold level has a split-off energy of 234 meV. That doesn't count as a value, since levels so far apart may be unrelated, and fit by chance.", "Without the coupling, the conduction edge isn't a threefold level that lies clear of the other bands, so it gets no split-off energy."]}, "run_times": {"this_property": ["r²SCAN+SOC single point with band energies (10 atoms, 48 k-points, with a search for the band edges over many further k-points): 4.0 min on 16 vCPUs (Intel Xeon)."]}}